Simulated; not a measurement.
{"formula": "CrRh6Ir2", "space_group": "C2/m", "property": "electric field gradients and quadrupole couplings", "method": {"name": "r²SCAN", "program": "dft", "known_error": "These runs use the DFT code's usual PAW data, as the ground state did."}, "notes": ["The gradients are for atoms at rest. Vzz is the tensor's principal value of largest size. A coupling is the size of eQVzz/h, for the isotope's tabulated quadrupole moment Q (Stone, IAEA, INDC(NDS)-0833, 2021). A site's number counts its element's sites in the structure's order.", "Spin–orbit coupling is left out, which can move the gradients at and beside Ir. In our tests it moved some heavy elements' by next to nothing, and Bi's in Bi₂Se₃ by over half.", "The gradients are those of the magnetic state, whose order, uneven filling of the orbitals or slight distortion can give a site a gradient or an asymmetry that the structure's symmetry forbids. Where it makes a site's atoms differ, the largest is given. An NQR line leaves out the hyperfine field of that order, which would split it.", "The remaining notes are on the crystal's structure and ground state.", "r²SCAN puts the magnetic metals Cr, Fe and Co too low in energy beside many of their compounds, so one that has been made can seem unstable, most of all where that element is among its competing phases.", "r²SCAN can give a metal moments that are too large, or that the real one lacks, and can choose the wrong order."], "caution": "Some of these results are doubtful; see the notes after them.", "structure": {"cell": {"a": 13.993, "b": 2.697, "c": 6.73, "beta": 103.3}, "sites": [["Cr", "2a", 0, 0, 0], ["Rh", "4i", 0.0731, 0, 0.6684], ["Rh", "4i", 0.2565, 0, 0.3279], ["Rh", "4i", 0.338, 0, 0.0021], ["Ir", "4i", 0.4084, 0, 0.6735]], "relaxed_in": "r²SCAN", "starting_structure": "a calculated one from the Alexandria database"}, "values": {"sites": {"Cr": {"Vzz_1e21_V_per_m2": 1.74, "asymmetry": 0.47, "isotope": "53Cr", "quadrupole_coupling_size_MHz": 6.31, "highest_NQR_line_MHz": 3.27}, "Rh1": {"Vzz_1e21_V_per_m2": -0.99, "asymmetry": 0.72}, "Rh2": {"Vzz_1e21_V_per_m2": 1.21, "asymmetry": 0.72}, "Rh3": {"Vzz_1e21_V_per_m2": 1.44, "asymmetry": 0.41}, "Ir": {"Vzz_1e21_V_per_m2": 4.13, "asymmetry": 0.02, "Vzz_axis": "at 44° to its shortest bond (to Rh)", "isotope": "191Ir", "quadrupole_coupling_size_MHz": 81.5, "highest_NQR_line_MHz": 40.8}}}, "ground_state": {"method": "r²SCAN", "program": "dft", "energy_above_hull_meV_per_atom": 30, "magnetic_order": "antiferromagnetic"}, "notes_on_the_results": {"notes": ["At Ir, a coarser mesh of k-points changes the gradient by 6%.", "By Löwdin's projections in the DFT code, Ir's d orbitals hold 7.85 electrons, and dxy + dx²−y² − (dxz + dyz)/2 − dz² is +0.08, with z along the axis of Vzz. These counts move charge from anions to cations, so they compare only between sites with like neighbours, and to about 0.03 electron. A positive imbalance makes Vzz more positive, but uneven p orbitals, which aren't counted, often outweigh it.", "The gradient at Ir is less sure than the known error says.", "At Cr, Rh1, Rh2 and Rh3, a coarser mesh of k-points may change the gradient by up to a quarter, or by 0.04 × 10²¹ V/m² where it is small."]}, "run_times": {"this_property": ["r²SCAN single point with electric field gradients (18 atoms, 832 k-points, spin-polarised): 5.5 min on 60 vCPUs (Intel Xeon).", "r²SCAN single point with electric field gradients on a coarser k-mesh as a check (18 atoms, 360 k-points, spin-polarised): 2.4 min on 16 vCPUs (Intel Xeon).", "r²SCAN single point (18 atoms, 360 k-points, spin-polarised): 2.0 min on 16 vCPUs (AMD EPYC).", "Together these used 6.6 vCPU-hours."]}}